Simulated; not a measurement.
{"formula": "BaPdGa", "space_group": "Pbcm", "property": "plasma frequency and Fermi velocity", "method": {"name": "r²SCAN", "program": "The DFT code and BoltzTraP2 26.3.1", "known_error": "In our tests on 28 metals, its plasma frequencies missed the measured ones by 13% in the median and were mostly too high, most of all in the magnets Fe and FeSn, at 1.7 and 2.6 times the measured."}, "notes": ["BoltzTraP2 interpolated the bands from 128 irreducible k-points. The sums over the Fermi surface are at 300 K, without spin–orbit coupling. The plasma frequency is Drude's, unscreened. All electrons are taken to have one mean free path λ, which isn't calculated. Correlations that make electrons heavier are left out."], "caution": "The crystal's structure or ground state is in some doubt; see the notes after the results.", "values": {"plasma_frequency_eV": 2.86, "rms_fermi_velocity_1e5_m_per_s": 4.4, "resistivity_times_mean_free_path_1e-16_ohm_m2": 30.6, "lowest_plasma_frequency_eV": 1.73, "highest_plasma_frequency_eV": 3.44, "resistivity_times_mean_free_path_along_best_axis_1e-16_ohm_m2": 22.9, "resistivity_times_mean_free_path_along_worst_axis_1e-16_ohm_m2": 55.6}, "structure": {"cell": {"a": 6.358, "b": 7.953, "c": 5.884}, "sites": [["Ba", "4d", 0.1476, 0.0826, 0.25], ["Pd", "4d", 0.3791, 0.4787, 0.25], ["Ga", "4c", 0.5872, 0.25, 0]], "relaxed_in": "r²SCAN", "starting_structure": "a guess, made by putting other elements into a structure that a learned potential had relaxed, and scaling its cell"}, "ground_state": {"method": "r²SCAN", "program": "dft", "energy_above_hull_meV_per_atom": 83, "magnetic_order": "none"}, "notes_on_the_results": {"notes": ["The plasma frequency is 3.44 eV along b, 3.11 along c and 1.73 along a, with a root mean square of 2.86. On their own k-mesh, these sums have 0.40 states per eV and atom at the Fermi level.", "The resistivity times λ is 22.9 × 10⁻¹⁶ Ω m² along b, 27.6 along c and 55.6 along a, with a harmonic mean of 30.6.", "The remaining notes are on the crystal's structure and ground state.", "The crystal lies 83 meV per atom above another structure of this formula, one from Alexandria in space group P2_13."]}, "run_times": {"this_property": ["r²SCAN single point with band energies, 3 runs (12 atoms, 160 k-points): from 17 s (bands at 128 k-points) to 22 s (bands at 320 k-points) on 16 vCPUs (Intel Xeon), summing to 58 s.", "BoltzTraP2, band interpolation and Boltzmann transport, 2 runs (12 atoms): 4 s (7 bands, 60 irreducible k-points) and 6 s (8 bands, 128 irreducible k-points) on 4 vCPUs (AMD EPYC).", "Together these used 16 vCPU-minutes."]}}